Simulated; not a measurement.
{"formula": "YRuRhSn", "space_group": "F-43m", "property": "relaxed structure and formation energy", "method": {"name": "r²SCAN", "program": "dft", "known_error": "On alloys and other crystals with few anions or none in our tests, it missed measured formation enthalpies by 0.05 eV per atom and volumes by 1.5% on average. Its competing phases and elements may have used any of our builds. Put on one zero, their energies agreed within 0.13 meV per atom in nine of ten, but about one magnetic run in fifty ended in another state."}, "notes": ["A learned potential took the relaxation's first steps, and DFT finished it. No distortion of lower symmetry was looked for, except any that an order of spins or orbitals brings, so the crystal may be unstable against one.", "The values with spin–orbit coupling rest on a further run, with no atom moved. All the others leave it out.", "The hull is built from a list of measured and predicted phases of these elements, in the same method. Most of those were relaxed by a learned potential and then loosely by DFT, which in a few left the potential's cell as it was.", "In our tests the cohesive energies of 22 transition metals missed by 0.4 eV per atom on average, and a compound carries its elements' errors in proportion.", "The states at the Fermi level are averaged over about 0.1 eV.", "The formation energy is relative to hcp Y (ferromagnetic in r²SCAN, unlike the real metal; the moments lower that metal by about 40 meV per Y atom), hcp Ru, fcc Rh and grey Sn.", "Our list of phases has no other structure of this formula, so none was compared.", "r²SCAN puts grey tin, the reference for Sn, about 0.1 eV per atom too far below white tin, the metal (against the real difference in Mehl et al., arXiv:2010.07168). So a metal's formation energy can be about 0.1 eV too high for each Sn atom, as our fit to measured intermetallics also finds, with a wide scatter. That changes its energy above the hull only where elemental Sn is a competing phase."], "values": {"formation_energy_eV_per_atom": -0.637, "energy_above_hull_meV_per_atom": 76, "cohesive_energy_eV_per_atom": 5.42, "band_gap_eV": 0.0, "states_at_fermi_level_per_eV_per_atom": 0.11, "unenhanced_sommerfeld_coefficient_mJ_per_K2_per_mol_of_atoms": 0.25, "density_g_per_cm3": 9.62, "volume_Å3_per_atom": 17.77, "magnetic_order": "none", "formation_energy_with_spin_orbit_eV_per_atom": -0.634, "band_gap_with_spin_orbit_eV": 0.0, "states_at_fermi_level_with_spin_orbit_per_eV_per_atom": 0.11, "dimensions_of_bonding": 3, "is_polar": false, "nearest_neighbours_Å": {"Ru–Sn": 2.85, "Y–Rh": 2.85, "Y–Ru": 2.85}, "neighbours": {"Y": "4 Ru at 2.85 Å, 4 Rh at 2.85 Å and 6 Sn at 3.29 Å", "Ru": "4 Y at 2.85 Å, 4 Sn at 2.85 Å and 6 Rh at 3.29 Å", "Rh": "4 Y at 2.85 Å, 4 Sn at 2.85 Å and 6 Ru at 3.29 Å", "Sn": "4 Ru at 2.85 Å, 4 Rh at 2.85 Å and 6 Y at 3.29 Å"}, "lowest_mixture_of_other_formulas": [{"formula": "YRhSn", "space_group": "P-62m", "share_of_atoms": 0.75, "formation_energy_eV_per_atom": -0.951, "structure_is_from": "the Materials Project"}, {"formula": "Ru", "share_of_atoms": 0.25}], "energy_above_that_mixture_meV_per_atom": 76}, "structure": {"cell": {"a": 6.576}, "sites": [["Y", "4a", 0, 0, 0], ["Ru", "4c", 0.25, 0.25, 0.25], ["Rh", "4d", 0.75, 0.75, 0.75], ["Sn", "4b", 0.5, 0.5, 0.5]], "relaxed_in": "r²SCAN", "before_relaxation": {"source": "a calculated one from the Alexandria database", "space_group": "F-43m", "cell": {"a": 6.626}, "sites": [["Y", "4a", 0, 0, 0], ["Ru", "4c", 0.25, 0.25, 0.25], ["Rh", "4d", 0.75, 0.75, 0.75], ["Sn", "4b", 0.5, 0.5, 0.5]]}}, "notes_on_the_results": {"notes": ["No lower state came from starting with parallel spins.", "Its electrons could fill whole bands, but these overlap the next by at least 0.82 eV."]}, "run_times": {"relaxation_and_ground_state": ["The learned potential PET-MAD, first guess at the structure, which DFT may not use (4 atoms): 14 s on 4 vCPUs (AMD EPYC).", "r²SCAN single point, 4 runs (4 atoms): from 5 s (432 k-points, light settings) to 10 s (432 k-points, spin-polarised, light settings) on 4 vCPUs (AMD EPYC), summing to 31 s.", "r²SCAN relaxation, 2 runs (4 atoms, 4 steps): 10 s (8×8×8 k-mesh) and 18 s (14×14×14 k-mesh) on 4 vCPUs (AMD EPYC).", "r²SCAN single point with band energies (4 atoms, 9×9×9 k-mesh, bands at 108 k-points): 9 s on 4 vCPUs (AMD EPYC).", "r²SCAN single point with density of states (4 atoms, 2,000 k-points): 15 s on 4 vCPUs (AMD EPYC).", "r²SCAN+SOC single point with density of states (4 atoms, 2,000 k-points): 11 s on 16 vCPUs (AMD EPYC).", "Together these used 9.4 vCPU-minutes."]}}